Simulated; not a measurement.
{"formula": "AgCuInGaTe4", "space_group": "I-4", "property": "spin–orbit splittings at the band edges", "method": {"name": "r²SCAN with spin–orbit coupling", "program": "dft", "known_error": "In our tests on 11 semiconductors with no atom heavier than tellurium, r²SCAN's split-off energies were typically 5% under the measured ones (in Carrier and Wei, arXiv:cond-mat/0403409), while its gaps are usually too narrow, and its spin splittings have had only one test against measurement (Sakano et al., arXiv:1205.3005)."}, "notes": ["The bands, and so the gap, were made self-consistent with spin–orbit coupling, with no atom moved.", "The remaining notes are on the crystal's structure and ground state.", "r²SCAN+rVV10 puts Cu's and Ag's filled d levels too high, so such a compound's gap is typically 0.6 to 1.1 eV too narrow, and can close.", "With spin–orbit coupling a gap in r²SCAN+rVV10 is usually too narrow, so it needn't be nearer the real one than the gap without."], "caution": "Some of these results are doubtful; see the notes after them.", "values": {"r²SCAN_gap_without_the_coupling_eV": 0.6, "r²SCAN_gap_with_the_coupling_eV": 0.42, "valence_top_at": "Γ", "conduction_bottom_at": "Γ", "valence_split_off_energy_eV": 0.57, "valence_spin_splitting_meV": 2, "valence_spin_splitting_coefficient_α_eV_Å": 0.2, "conduction_spin_splitting_meV": 0, "conduction_spin_splitting_coefficient_α_eV_Å": 0.11}, "structure": {"cell": {"a": 6.258, "c": 12.247}, "sites": [["Ag", "2a", 0, 0, 0], ["Cu", "2c", 0, 0.5, 0.25], ["In", "2d", 0, 0.5, 0.75], ["Ga", "2b", 0, 0, 0.5], ["Te", "8g", 0.224, 0.2581, 0.3744]], "relaxed_in": "r²SCAN+rVV10", "starting_structure": "a calculated one from the Materials Project"}, "ground_state": {"method": "r²SCAN+rVV10", "program": "dft", "energy_above_hull_meV_per_atom": 5, "magnetic_order": "none"}, "notes_on_the_results": {"notes": ["r²SCAN's gap with the coupling, 0.42 eV, is well under HSE06's with spin–orbit coupling, 0.87, which can make the spin splittings many times too large.", "Without the coupling, the valence edge at Γ has three levels within 74 meV. With it, the second pair of levels there lies 48 meV lower than the first, and the third 601 meV lower. That fits one threefold level which the crystal field has split, with a split-off energy of 573 meV, though the levels' orbitals weren't examined.", "Without the coupling, the conduction edge isn't a threefold level that lies clear of the other bands, so it gets no split-off energy.", "Spins at the valence edge: the band's two branches lie 2.2 meV apart. The edge lies 0.005 Å⁻¹ from Γ, where time reversal makes them meet, and under 1 meV higher than the band there. Near Γ they part by 2αk, with a linear coefficient α of 0.20 eV Å across [0 0 1] and next to nothing along it. The spins turn the opposite way to k as k goes round the point, in Dresselhaus's pattern. Their component along any one axis makes up at most 50% of their squared length, with each direction of k weighted by its splitting squared. By the same measure, Rashba's pattern makes up 0%.", "Spins at the conduction edge: the band's two branches lie within 1 meV of each other. Near Γ they part by 2αk, with a linear coefficient α of 0.11 eV Å across [0 0 1] and next to nothing along it. The spins turn the opposite way to k as k goes round the point, in Dresselhaus's pattern. Their component along any one axis makes up at most 50% of their squared length, with each direction of k weighted by its splitting squared. By the same measure, Rashba's pattern makes up 0%."]}, "run_times": {"this_property": ["r²SCAN single point, 2 runs (8 atoms): 8 s (36 k-points) and 17 s (144 k-points) on 4 vCPUs (AMD EPYC).", "r²SCAN single point with band energies, 2 runs (8 atoms, 5×5×5 k-mesh): 17 s (bands at 3 k-points) and 40 s (bands at 80 k-points) on 4 vCPUs (AMD EPYC).", "r²SCAN+SOC single point with band energies (8 atoms, 75 k-points, with a search for the band edges over many further k-points): 1.9 min on 16 vCPUs (AMD EPYC).", "Together these used 35 vCPU-minutes."]}}